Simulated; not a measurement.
{"formula": "TmHIBr", "space_group": "R3m", "property": "effective masses", "method": {"name": "r²SCAN+rVV10 without spin–orbit coupling or phonons, as the bare bands' conductivity masses, averaged over each edge's carriers at 300 K", "program": "Our DFT code and BoltzTraP2 26.3.1", "known_error": "We have no test with 4f electrons in the core, and in our tests against HSE06 with spin–orbit coupling, r²SCAN's mean masses were 8% off for the electrons of 12 semiconductors and 13% off for the holes of nine, which were mostly too light."}, "notes": ["A carrier's mass is the harmonic mean over directions.", "The distance to the next band is the least at one k-point, among the states within 0.1 eV of the edge.", "Spin–orbit coupling on its heavy atoms can change the masses markedly.", "Real 4f levels, which are left out, can lie within the gap, and then take the place of a band edge.", "Coordinates of k are in the reciprocal axes of the conventional cell.", "The remaining notes are on the crystal's structure and ground state.", "Tm is calculated as trivalent, with its 4f electrons held in the core, so their moment and levels are left out. Its PAW file is pslibrary's, regenerated with an added f projector that was set by agreement with VASP.", "Tm's empty 4f level may really lie below the conduction band, and narrow the gap.", "The gap in r²SCAN+rVV10 is usually too narrow, unless a real 4f level lies inside it.", "With spin–orbit coupling a gap in r²SCAN+rVV10 is usually too narrow, so it needn't be nearer the real one than the gap without.", "The ground state's values with spin–orbit coupling are our DFT code's without it, plus the changes that VASP finds in r²SCAN, since our DFT code can't add it with our PAW files that hold 4f electrons in the core."], "caution": "The crystal's structure or ground state is in some doubt; see the notes after the results.", "values": {"electron_mass_mₑ": 0.86, "electron_masses_by_direction_mₑ": {"in the ab plane": 1.2, "along c": 0.55}, "electron_density_of_states_mass_mₑ": 3.8, "effective_density_of_conduction_states_at_300_K_per_cm3": 1.9e+20, "conduction_bottom_at": "near k = (0.2, 0.02, 0)", "distance_to_the_next_conduction_band_eV": 0.51, "hole_mass_mₑ": 0.99, "hole_masses_by_direction_mₑ": {"in the ab plane": 0.88, "along c": 1.3}, "hole_density_of_states_mass_mₑ": 2.2, "effective_density_of_valence_states_at_300_K_per_cm3": 8.3e+19, "valence_top_at": "near k = (0.03, 0.03, 1.5)", "distance_to_the_next_valence_band_eV": 0.03}, "structure": {"cell": {"a": 3.835, "c": 21.971}, "sites": [["Tm", "3a", 0, 0, 0], ["H", "3a", 0, 0, 0.3319], ["I", "3a", 0, 0, 0.5704], ["Br", "3a", 0, 0, 0.7509]], "relaxed_in": "r²SCAN+rVV10", "starting_structure": "a calculated one from the Alexandria database"}, "ground_state": {"method": "r²SCAN+rVV10", "program": "our DFT code", "energy_above_hull_meV_per_atom": 9, "magnetic_order_without_4f_moments": "none"}, "notes_on_the_results": {"notes": ["The remaining notes are on the crystal's structure and ground state.", "The ground state's band edges weren't searched for again with spin–orbit coupling, so its gap with that may be too wide."]}, "run_times": {"this_property": ["Our DFT code, r²SCAN+rVV10 single point with band energies, 7 runs (4 atoms, 108 k-points): from 7 s (bands at 2 k-points) to 22 s (bands at 320 k-points) on 4 vCPUs (Intel Xeon), summing to 85 s.", "BoltzTraP2, band interpolation and Boltzmann transport (4 atoms, 6 bands, 540 irreducible k-points): 50 s on 4 vCPUs (AMD EPYC).", "Together these used 9.0 vCPU-minutes."]}}